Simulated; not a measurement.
{"formula": "YB3O6", "space_group": "Ibam", "property": "band gap", "method": {"name": "HSE06, without phonons or spin–orbit coupling, but for the values that name the coupling", "program": "dft"}, "notes": ["HSE06's band edges were sought on its k-mesh, at points where the ground state's bands lie at or near their edges, and where its own levels pointed to a narrower gap. So a place that symmetry doesn't fix is usually taken from those bands, and is only rough.", "Coordinates of k are in the reciprocal axes of the conventional cell."], "values": {"band_gap_eV": 6.93, "gap_type": "indirect", "valence_top_at": "near k = (0, 0.83, 0)", "conduction_bottom_at": "Γ", "least_direct_gap_eV": 7.2, "least_direct_gap_at": "Γ", "band_gap_with_spin_orbit_eV": 6.93}, "structure": {"cell": {"a": 6.063, "b": 8.327, "c": 7.759}, "sites": [["Y", "4a", 0, 0, 0.25], ["B", "4b", 0.5, 0, 0.25], ["B", "8j", 0.1199, 0.3142, 0], ["O", "8j", 0.0664, 0.1588, 0], ["O", "16k", 0.1529, 0.3997, 0.1519]], "relaxed_in": "r²SCAN", "starting_structure": "a calculated one from the Alexandria database"}, "ground_state": {"method": "r²SCAN", "program": "dft", "energy_above_hull_meV_per_atom": 0, "band_gap_eV": 5.64, "magnetic_order": "none"}, "notes_on_the_results": {"notes": ["Spin–orbit coupling doesn't change the gap in r²SCAN on this structure, and so is taken not to change HSE06's."], "on_the_method": {"known_error": "In our tests on 19 crystals other than halides to which it gave over 6 eV, HSE06 missed the measured gap, mostly an edge of absorption, by 0.65 eV on average, and was usually too narrow."}}, "run_times": {"this_property": ["HSE06 single point with band energies (20 atoms, 3×3×3 k-mesh, bands at 4 k-points): 20 s on 16 vCPUs (AMD EPYC).", "r²SCAN+SOC single point with band energies (20 atoms, 45 k-points, with a search for the band edges over many further k-points): 13 s on 16 vCPUs (AMD EPYC).", "Together these used 8.8 vCPU-minutes.", "Of these, the runs added for a study of the band edges with spin–orbit coupling (methods run: r²SCAN+SOC) used 3.5 vCPU-minutes.", "A calculation may also rest on runs that weren't added for it."]}}